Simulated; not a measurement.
{"formula": "CsCl", "space_group": "Pm-3m", "property": "sound speeds, the Debye temperature, and rough estimates of the thermal conductivity", "method": {"name": "Christoffel's equation for sound, starting from the crystal as relaxed in vdW-DF3-opt2", "program": "VASP 6.6.1", "run_in": "vdW-DF3-opt2", "by_quantity": ["Debye temperature, longitudinal speed of sound, transverse speed of sound: vdW-DF3-opt2, from the elastic constants"], "in_general": "The elastic constants, from strained cells in the ground state's own method, give the speeds and the Debye temperature. Cahill's model gives the conductivity of a glass, and Slack's formula a rough one for the crystal, with no scattering calculated and the anharmonicity guessed from Poisson's ratio. In our test on 51 measured crystals, with r²SCAN's elastic constants, Slack's was typically off by a factor of 2.6, either way. The ground state's own program gives the stresses. Our own scripts fit the elastic constants to them, and apply the published formulas."}, "structure": {"cell": {"a": 4.075}, "sites": [["Cs", "1a", 0, 0, 0], ["Cl", "1b", 0.5, 0.5, 0.5]], "relaxed_in": "vdW-DF3-opt2", "starting_structure": "a measured one from the Crystallography Open Database"}, "values": {"longitudinal_sound_speed_of_a_polycrystal_in_km/s": 2.99, "shear_sound_speed_of_a_polycrystal_in_km/s": 1.73, "Debye_mean_of_the_sound_speeds_in_km/s": 1.92, "highest_sound_speed_in_any_direction_in_km/s": 3.09, "lowest_sound_speed_in_any_direction_in_km/s": 1.65, "acoustic_impedance_of_a_polycrystal_in_MRayl": 12.3, "Debye_temperature_from_the_elastic_constants_in_K": 177, "least_lattice_thermal_conductivity_at_300_K_by_Cahill's_model_in_W/(m_K)": 0.34, "lattice_thermal_conductivity_at_300_K_by_Slack's_formula_in_W/(m_K)": 4.5}, "notes_on_the_results": {"notes": ["Sound, from the elastic constants by VASP's vdW-DF3-opt2: in a polycrystal 2.99 km/s lengthwise and 1.73 in shear, from a bulk modulus of 20.4 GPa, a shear modulus of 12.4 GPa and a density of 4.13 g/cm³. Its acoustic impedance is 12.3 MRayl.", "The three waves' speeds in km/s are 3.09, 1.65 and 1.65 along a. Over all directions they range from 1.65 to 3.09.", "Debye temperature: 177 K, from a mean speed of 1.92 km/s, which is over the single crystal's directions and weights the slowest waves most.", "Cahill's model gives 0.34 W/(m K) at 300 K for the conductivity that its lattice would have as a glass, which is roughly the least that it could have.", "Slack's formula gives 4.5 W/(m K) at 300 K, for 2 atoms in the primitive cell and a Grüneisen parameter of 1.49, which is only guessed from Poisson's ratio, 0.25. No scattering of phonons was calculated."]}, "run_times": {"this_calculation": ["The learned potential PET-OMat, finite-difference Hessian to precondition DFT's relaxation, 2 runs (2 atoms): 1 s each on 4 vCPUs (AMD EPYC).", "VASP, vdW-DF3-opt2 relaxation in a fixed cell for the elastic constants, 2 runs (2 atoms, 256 k-points, 1 step): 15 to 29 s each on 16 vCPUs (AMD EPYC).", "Together these used 12 vCPU-minutes."]}}